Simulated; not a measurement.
{"formula": "CeAl", "space_group": "Cmcm", "property": "a calculation that gave no result", "of": {"calculation": "small strains"}, "method": {"name": "small strains, for the crystal as relaxed in r²SCAN", "program": "The DFT code for the ground state"}, "notes": ["The remaining notes are on the crystal's structure and ground state.", "r²SCAN leaves the 4f electron of trivalent Ce at the Fermi level, which can make an insulator a metal. A partly filled 4f shell has several states in r²SCAN, and a calculation can end in one that is up to 0.1 eV per atom above the lowest.", "r²SCAN can give a metal moments that are too large, or that the real one lacks, and can choose the wrong order."], "caution": "The crystal's structure or ground state is in some doubt; see the notes after the results.", "structure": {"cell": {"a": 9.305, "b": 7.648, "c": 5.626}, "sites": [["Ce", "8g", 0.1803, 0.3348, 0.25], ["Al", "4a", 0, 0, 0], ["Al", "4c", 0, 0.6924, 0.25]], "relaxed_in": "r²SCAN", "starting_structure": "a calculated one from the Materials Project"}, "ground_state": {"method": "r²SCAN", "program": "dft", "energy_above_hull_meV_per_atom": 13, "magnetic_order": "ferromagnetic", "kind_of_order_is_decided_in_this_method": false}, "notes_on_the_results": {"notes": ["A strained cell's electrons did not reach self-consistency.", "The remaining notes are on the crystal's structure and ground state.", "A distortion to a lower symmetry shifts atoms by up to 0.01 Å, which is averaged out in the structure that is given."]}, "run_times": {"this_calculation": ["r²SCAN relaxation in a fixed cell for the elastic constants, with its SCF unconverged, 4 runs (32 atoms, 150 k-points, spin-polarised): 16 to 31 min each on 16 vCPUs (AMD EPYC), summing to 89 min."]}}